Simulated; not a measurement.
{"formula": "LiNiPO4", "space_group": "Cmcm", "property": "relaxed structure and formation energy", "method": {"name": "r²SCAN+U (U = 2.4 eV on Ni)", "program": "dft", "known_error": "On oxides and halides with a U in our tests, it missed measured formation enthalpies by 0.03 eV per atom and volumes by 1% on average. Its competing phases and elements may have used any of our builds. Put on one zero, their energies agreed within 0.13 meV per atom in nine of ten, but about one magnetic run in fifty ended in another state."}, "notes": ["A learned potential took the relaxation's first steps, and DFT finished it. No distortion of lower symmetry was looked for, except any that an order of spins or orbitals brings, so the crystal may be unstable against one.", "The hull is built from a list of measured and predicted phases of these elements, in the same method. Most of those were relaxed by a learned potential and then loosely by DFT, which in a few left the potential's cell as it was.", "The energies of the metals with a U, and of O₂, F₂ and Cl₂, each have a shift that is fitted to measured formation enthalpies.", "A label such as O1 counts that element's sites, in the structure's order.", "The measured crystal that matches it was made under high pressure, and may be only metastable at normal pressure.", "The formation energy is relative to bcc Li, Ni's fitted energy, black P (measured enthalpies usually start from red P or else from white P, which lies higher) and O₂'s fitted energy.", "Its gap is called direct or indirect in the zone of the magnetic cell, which is twice as large as the crystal's primitive cell and folds its bands.", "In our tests on oxides of divalent Mn or Ni, the gap in r²SCAN with a U was mostly too narrow, by up to 1.8 eV.", "r²SCAN+U can choose the wrong magnetic order, or give one to a crystal that really has none."], "structure": {"cell": {"a": 5.376, "b": 8.143, "c": 6.11}, "sites": [["Li", "4c", 0, 0.3295, 0.25], ["Ni", "4a", 0, 0, 0], ["P", "4c", 0, 0.6491, 0.25], ["O", "8f", 0, 0.2462, 0.5443], ["O", "8g", 0.2308, 0.531, 0.25]], "relaxed_in": "r²SCAN+U (U = 2.4 eV on Ni)", "before_relaxation": {"source": "a measured one from the Crystallography Open Database", "space_group": "Cmcm", "cell": {"a": 5.358, "b": 8.127, "c": 6.124}, "sites": [["Li", "4c", 0, 0.325, 0.25], ["Ni", "4a", 0, 0, 0], ["P", "4c", 0, 0.6496, 0.25], ["O", "8f", 0, 0.246, 0.544], ["O", "8g", 0.227, 0.534, 0.25]]}}, "values": {"formation_energy_eV_per_atom": -2.263, "energy_above_hull_meV_per_atom": 0, "band_gap_eV": 3.8, "gap_is_direct": false, "least_direct_gap_eV": 4.02, "density_g_per_cm3": 3.99, "volume_Å3_per_atom": 9.55, "magnetic_order": "antiferromagnetic", "kind_of_order_is_decided_in_this_method": true, "net_moment_μB_per_formula_unit": 0.0, "dimensions_of_bonding": 3, "is_polar": false, "nearest_neighbours_Å": {"P–O": 1.52, "Li–O": 1.92, "Ni–O": 2.02}, "neighbours": {"Li": "4 O (2 at 1.92 and 2 at 2.06 Å) [LiO₄, with angles of 74, 106 and 139°]", "Ni": "6 O (2 at 2.02 and 4 at 2.12 Å) [NiO₆ octahedron, angles 86 to 94°]", "P": "4 O (2 at 1.52 and 2 at 1.57 Å)", "O1": "1 P at 1.52 Å, 1 Li at 1.92 Å and 1 Ni at 2.02 Å", "O2": "1 P at 1.57 Å, 1 Li at 2.06 Å and 2 Ni at 2.12 Å"}, "shortest_distances_of_other_pairs_Å": {"Ni–Ni": 3.06, "Li–Ni": 3.09}, "lowest_mixture_of_other_formulas": [{"formula": "Ni3(PO4)2", "space_group": "P2_1/c", "share_of_atoms": 0.619, "formation_energy_eV_per_atom": -1.996, "structure_is_from": "the Materials Project"}, {"formula": "Li3PO4", "space_group": "Pmn2_1", "share_of_atoms": 0.381, "formation_energy_eV_per_atom": -2.662, "structure_is_from": "the Materials Project"}], "energy_above_that_mixture_meV_per_atom": -13}, "measured": ["Measured at an unlisted temperature: a = 5.358 Å, b = 8.127 Å and c = 6.124 Å (Garcia-Moreno et al., Journal of Materials Chemistry 13, 1570, 2001; COD 7222396). That crystal was made under high pressure. The relaxed volume is 0.3% larger. In the measured cell, the relaxed fractional coordinates put every atom within 0.04 Å of its measured place.", "Measured on LiNiPO4 (Pnma): optical gap 5.1 eV (powder, main absorption edge in diffuse reflectance).", "Measured on LiNiPO4 (Pnma): volume 9.81 Å³/atom (diffraction)."], "notes_on_the_results": {"notes": ["Through its 4 O, Li shares an edge with 1 P, and corners with 6 Ni and 2 P. Through its 6 O, Ni shares edges with 2 Ni, and corners with 6 Li and 6 P. Through its 4 O, P shares an edge with 1 Li, and corners with 2 Li and 6 Ni.", "Another structure of this formula, one from the Materials Project in space group Pnma, lies 1 meV per atom below the crystal, which counts as a tie, and its volume is about 3% larger.", "The relaxed crystal is itself among the listed phases, one from the Materials Project, and the Materials Project or the COD lists a sample in its space group.", "Occupations of the d shells' natural orbitals, out of 1 for each spin, with U = 2.4 eV on Ni: Ni, majority 1.00 × 4, 0.99 and minority 1.00 × 3, 0.13, 0.11."]}, "run_times": {"relaxation_and_ground_state": ["The learned potential PET-OMat, first guess at the structure, which DFT may not use (14 atoms): 7 s on 4 vCPUs (AMD EPYC).", "r²SCAN+U single point, 16 runs: from 5 s (14 atoms, 48 k-points, spin-polarised, light settings) to 34 s (28 atoms, 144 k-points, spin-polarised) on 4 vCPUs, summing to 3.3 min.", "r²SCAN+U relaxation (14 atoms, 72 k-points, spin-polarised, 5 steps): 12 s on 4 vCPUs (AMD EPYC 9R45).", "r²SCAN+U single point with band energies (28 atoms, 144 k-points, bands at 73 k-points, spin-polarised): 4 s on one H100 GPU.", "r²SCAN+U single point with band energies (28 atoms, 144 k-points, bands at 16 k-points, spin-polarised): 34 s on 4 vCPUs (AMD EPYC 9R45).", "Together these used 17 vCPU-minutes and 4 s of an H100."]}}